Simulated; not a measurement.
{"formula": "Mg5PtAu4", "space_group": "P4/mmm", "property": "electric field gradients and quadrupole couplings", "method": {"name": "r²SCAN", "program": "dft", "known_error": "These runs use's own PAW data, which differ from the ground state's."}, "notes": ["The gradients are for atoms at rest. Vzz is the tensor's principal value of largest size. A coupling is the size of eQVzz/h, for the isotope's tabulated quadrupole moment Q (Stone, IAEA, INDC(NDS)-0833, 2021). A site's number counts its element's sites in the structure's order.", "Spin–orbit coupling is left out, which can move the gradients at and beside Pt and Au. In our tests it moved some heavy elements' by next to nothing, and Bi's in Bi₂Se₃ by over half.", "We haven't compared a gradient at Pt with measurement, so the known error doesn't cover it."], "caution": "Some of these results are doubtful; see the notes after them.", "values": {"sites": {"Mg1": {"Vzz_1e21_V_per_m2": 0.02}, "Mg2": {"Vzz_1e21_V_per_m2": -0.01}, "Mg3": {"Vzz_1e21_V_per_m2": 0.12, "asymmetry": 0.0, "isotope": "25Mg", "quadrupole_coupling_size_MHz": 0.582, "highest_NQR_line_MHz": 0.175}, "Pt": {"Vzz_1e21_V_per_m2": 2.78, "asymmetry": 0.0}, "Au1": {"Vzz_1e21_V_per_m2": 2.74, "asymmetry": 0.0, "Vzz_axis": "along c", "isotope": "197Au", "quadrupole_coupling_size_MHz": 36.3, "highest_NQR_line_MHz": 18.1}, "Au2": {"Vzz_1e21_V_per_m2": -2.06, "asymmetry": 0.0, "Vzz_axis": "along c", "isotope": "197Au", "quadrupole_coupling_size_MHz": 27.2, "highest_NQR_line_MHz": 13.6}}}, "structure": {"cell": {"a": 3.225, "c": 16.425}, "sites": [["Mg", "1a", 0, 0, 0], ["Mg", "2g", 0, 0, 0.2039], ["Mg", "2g", 0, 0, 0.4076], ["Pt", "1d", 0.5, 0.5, 0.5], ["Au", "2h", 0.5, 0.5, 0.1018], ["Au", "2h", 0.5, 0.5, 0.3056]], "relaxed_in": "r²SCAN", "starting_structure": "a calculated one from the Alexandria database"}, "ground_state": {"method": "r²SCAN", "program": "dft", "energy_above_hull_meV_per_atom": 6, "magnetic_order": "none"}, "notes_on_the_results": {"notes": ["At Au1, a coarser mesh of k-points changes the gradient by 7%.", "At Au2, a coarser mesh of k-points changes the gradient by 8%.", "By Löwdin's projections in the DFT code, Au1's d orbitals hold 9.83 electrons, and dxy + dx²−y² − (dxz + dyz)/2 − dz² is 0.00, with z along the axis of Vzz; Au2's d orbitals hold 9.83 electrons, and dxy + dx²−y² − (dxz + dyz)/2 − dz² is 0.00, with z along the axis of Vzz. These counts move charge from anions to cations, so they compare only between sites with like neighbours, and to about 0.03 electron. A positive imbalance makes Vzz more positive, but uneven p orbitals, which aren't counted, often outweigh it.", "The gradient at Pt is what is left of large parts that cancel.", "The gradient at Au1 and Au2 is less sure than the known error says. Those of linear gold(I) were 11 to 38% too small, and those of square-planar gold(III) up to 1.9 mm/s off, most of all where the measured one is near zero.", "At Mg1, Mg2, Mg3 and Pt, a coarser mesh of k-points may change the gradient by up to a quarter, or by 0.04 × 10²¹ V/m² where it is small.", "At Mg1 the asymmetry comes out as 0.00, and 25Mg's coupling and highest NQR line as 0.086 and 0.026 MHz. Only Vzz is given as a value, and it shows only that the gradient is near zero, since in a metal so small a one may be mostly the k-mesh's noise.", "At Mg2 the asymmetry comes out as 0.00, and 25Mg's coupling and highest NQR line as 0.067 and 0.02 MHz. Only Vzz is given as a value, and it shows only that the gradient is near zero, since in a metal so small a one may be mostly the k-mesh's noise."]}, "run_times": {"this_property": ["r²SCAN single point with electric field gradients (10 atoms, 2,352 k-points): 65 s on 4 vCPUs (Intel Xeon).", "r²SCAN single point with electric field gradients on a coarser k-mesh as a check (10 atoms, 1,176 k-points): 36 s on 4 vCPUs (Intel Xeon).", "r²SCAN single point (10 atoms, 484 k-points): 20 s on 4 vCPUs (AMD EPYC).", "Together these used 8.1 vCPU-minutes."]}}